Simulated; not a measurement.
{"property": "adsorption energy", "adsorbate": "HNEtMe", "adsorbate_name": "ethylmethylamine", "adsorbate_formula": "C3H9N", "surface": "amorphous SiO₂ with 4.1 OH per nm²", "series": ["Adsorption of the secondary amines on amorphous SiO₂ with 4.1 OH per nm², changing the alkyl groups", "Adsorption of HNEtMe on hydroxylated amorphous oxides, changing the oxide", "Adsorption of HNEtMe on hydroxylated SiO₂, changing its form and face", "Adsorption of HNEtMe on the metals, nitrides and oxides that meet in selective deposition, changing the surface"], "definition": "The energy of the slab with one adsorbate, less those of the relaxed clean slab and the free adsorbate, so that a negative one means binding. It has no zero-point, thermal or spin–orbit term.", "method": "Plane-wave PAW DFT, with a dipole correction and Gaussian smearing of 0.01 eV, extrapolated to none. r²SCAN+rVV10 relaxed the slabs at a cutoff of 570 eV with the Γ point. rev-vdW-DF2, RPBE-D3, HSE06-D3 and ωB97M-V are self-consistent single points on those structures, at 510 eV (570 for ωB97M-V). D3 is the dftd3 library's, with zero damping for RPBE and Becke–Johnson damping for HSE06. The free adsorbate is in a box, at Γ, relaxed from a conformer that the learned potential OrbMol chose. The DFT code's cutoffs are the middle of a smooth edge, and its single points have its search for lower electronic states. The slab's runs have no spin, and that with the adsorbate was tested for a magnetic state.", "slab": "The slab was cut from a glass that the learned potential PET-MAD-S 1.6 quenched from the melt, and that r²SCAN+rVV10 relaxed to zero stress. Its lower part is held, and the cut bonds there are capped with H or OH. That potential chose which silanols to condense, and annealed the top, and r²SCAN+rVV10 then chose among several forms. Its cell has 60 O, 29 Si and 12 H, and one adsorbate on one side, which is 0.69 per nm².", "search": "The learned potential PET-MAD with D3 and another learned potential proposed poses from 240 starts and 48 further moves. DFT took a few steps in 11 trials, and went on to relax 8. The search was for the whole molecule, and didn't look for its reactions, whose products may lie much lower. Starts were put in contact, so a barrier may lie between the gas and a structure here.", "known_errors": "Against 14 measured energies of small molecules on hydroxylated silica, r²SCAN+rVV10 failed our check. It missed them by 0.51 eV on average (95% of their mean), mostly binding too strongly, and changes between like cases by 0.30 eV (326%). The other methods' errors in the energies were 83% in rev-vdW-DF2, 78% in RPBE-D3, 101% in HSE06-D3 and 93% in ωB97M-V. All but one of those cases set a powder against the best site of a small patch of glass, which has deep hollows and strained Si. They leave out additions across a Si–O bond, by a rule made after the first results. On quartz, the one crystal, r²SCAN+rVV10's error was 5%. In 76 adsorptions of molecules on silicon and, less often, its oxide and nitride, mostly weak ones, the mean differences from our values corrected to CCSD(T) were 8% (0.05 eV) for r²SCAN+rVV10, 10% for rev-vdW-DF2, 12% for ωB97M-V, 15% for RPBE-D3 and 17% for HSE06-D3. In 70 random cases, two searches that were at least as thorough as this one differed by over 0.05 eV in five (by up to 1.2 eV, or about 50%), and in a sixth only one of them found a minimum with the molecule whole. So a lower structure is missed in a few per cent or more. In 25 cases, 1.3 to 2 times the area moved the energy by 0.02 eV on average (1%), and 0.19 at most. In 27 cases on nine crystalline faces, a slab half as thick again moved it by 0.01 eV on average (1%) and 0.08 at most, but on rutile TiO₂(110) the thickness moved it by up to 0.3 eV (12%). ", "notes": ["This is one patch of 1.5 nm² of one glass, whose sites differ from each other and from other patches'. It has strained small rings, and hollows about 5 Å deep.", "The energies here count from a higher, metastable form."], "adsorption_energy_eV": {"r²SCAN+rVV10": -1.07, "rev-vdW-DF2": -1.05, "RPBE-D3": -1.01, "HSE06-D3": -1.09, "ωB97M-V": -1.02}, "agreement": "The 5 functionals agree on the sign. They span 0.08 eV, or 7% of r²SCAN+rVV10's value.", "lower_product_from_another_start": {"about": "So in r²SCAN+rVV10 the whole adsorbate is at best metastable. The barrier to this wasn't calculated and may be high, and other products may lie lower.", "binding": "It has become C3H10N (with H from the slab, with no bond to the surface). Within the slab 1 O–H bond opened.", "energy_from_the_same_zero_eV": {"r²SCAN+rVV10": -1.14, "rev-vdW-DF2": -1.18, "RPBE-D3": -1.16, "HSE06-D3": -1.18, "ωB97M-V": -1.04}}, "log10_of_the_desorption_rate_per_s": {"about": "Only an estimate, which takes the binding energy for the barrier. Its prefactor of 1e16 per second is assumed, and could be off by two or three powers of ten. Each 0.1 eV of error in the energy is about another, and r²SCAN+rVV10 mostly binds too strongly, so the true rate is probably higher, and may lie outside the range. A reaction may come first.", "150 °C": {"r²SCAN+rVV10": 3, "range_over_the_functionals": [3, 4]}, "300 °C": {"r²SCAN+rVV10": 7, "range_over_the_functionals": [6, 7]}}, "in_r²SCAN+rVV10": {"geometry": {"about": "A bond here is a distance within 0.4 Å of the sum of two covalent radii, or 0.3 Å with H.", "binding": "No atom of it is within bonding distance of the surface. It accepts 1 hydrogen bond.", "hydrogen_bonds_ang": [{"surface O–H···N": 1.48}], "height_of_its_lowest_C_over_the_outermost_O_ang": -1.73, "its_most_changed_bonds_free_and_adsorbed_ang": {"C–N": [[1.455, 1.473], [1.452, 1.467]]}, "largest_move_in_the_slab_but_for_H_ang": {"O": 0.2}, "shortest_distance_to_its_periodic_images_ang": 7.35}, "parts_of_the_energy_eV": {"straining_the_slab": 0.52, "straining_the_adsorbate": 0.02, "joining_the_two_in_those_shapes": -1.61}, "rVV10's_term_within_the_whole_eV": -0.35, "bader_charges_e": {"net_on_the_adsorbate's_atoms": 0.13, "at_its_closest_bonds_before_and_after": {"surface H (which had bonds to 1 O)": [0.65, 0.62], "adsorbate N (which had bonds to 2 C and 1 H)": [-1.03, -1.07]}}, "dipole_of_the_free_adsorbate_debye": 0.9, "shift_of_the_vacuum_level_on_adsorption_eV": -0.33, "other_relaxed_structures": [{"binding": "No atom of it is within bonding distance of the surface. It accepts 1 hydrogen bond.", "energy_from_the_same_zero_eV": -1.02}, {"binding": "No atom of it is within bonding distance of the surface. It donates 1 hydrogen bond and accepts 1 hydrogen bond.", "energy_from_the_same_zero_eV": -1.0}], "structure": {"about": "In Å, from the slab's nearest atom, with z along the outward normal.", "cell_ang": [[12.048, 0.0, 0.0], [-0.184, 12.041, 0.0], [0.0, 0.0, 32.0]], "adsorbate": ["C -1.39 -2.45 -0.92", "C -1.67 -1.74 0.38", "N -1.43 -0.29 0.26", "C -1.77 0.43 1.49", "H -1.61 -3.52 -0.83", "H -0.34 -2.37 -1.21", "H -1.99 -2.05 -1.74", "H -2.71 -1.91 0.70", "H -1.03 -2.11 1.18", "H -2.01 0.06 -0.50", "H -1.11 0.09 2.28", "H -1.61 1.50 1.34", "H -2.81 0.26 1.80"], "nearest_atoms_of_the_slab": ["H 0.00 0.00 0.00", "O -4.15 -0.15 -1.63", "O -1.55 3.37 -0.40", "O 1.04 0.26 -0.08", "O 0.99 -4.55 -1.84", "O 1.85 -1.26 -2.16", "O -1.99 -0.29 -3.76", "O -2.15 1.92 -2.48", "O -4.44 -2.74 -2.69", "O -3.82 2.17 -0.46", "H 1.38 -3.58 0.69", "O 2.20 -2.14 0.32", "Si 2.12 -0.79 -0.60", "Si -2.74 2.97 -1.39", "Si -4.95 1.14 -0.97", "Si -4.95 -1.19 -2.61", "O 1.09 -4.50 0.81", "Si -1.15 1.08 -3.44", "H 1.08 2.09 -0.33", "O 0.29 0.66 -2.86", "Si 1.24 -5.44 -0.48", "O 0.11 -6.59 -0.40", "O 1.09 3.07 -0.36", "O -5.95 0.42 0.09", "Si 1.55 -0.24 -3.38", "Si -0.13 3.94 -0.92", "Si -3.26 -0.30 -4.77", "Si 1.49 -4.90 -3.34"]}}, "orbital_levels_from_the_vacuum_eV": {"about": "A thin slab's edges differ from a thick crystal's, and may be those of either face. An empty level within 1.2 eV of the vacuum is left out.", "r²SCAN+rVV10": {"clean_slab_over_the_whole_zone": {"highest_filled": -8.15, "lowest_empty": -1.94}, "free_adsorbate": {"highest_filled": -5.27}, "with_the_adsorbate_on_the_mesh": {"highest_filled": -6.8, "lowest_empty": -1.64, "shares_of_those_on_the_adsorbate": [0.72, 0.06]}}, "HSE06": {"clean_slab_over_the_whole_zone": {"highest_filled": -9.09, "lowest_empty": -1.75}, "free_adsorbate": {"highest_filled": -6.05}, "with_the_adsorbate_on_the_mesh": {"highest_filled": -7.53, "lowest_empty": -1.44, "shares_of_those_on_the_adsorbate": [0.73, 0.08]}}}, "runs_below": "They are those on the slab with its adsorbate, and any that ran out of memory. The references' had like inputs, and are left out with their warnings. The first steps were stopped after six on purpose, which the DFT code can call a failure.", "run_times": ["relaxations with a learned potential, and not DFT (114 atoms): 42 s on one shared H100.", "search for poses with the learned potential PET-MAD-S 1.6.0 and D3 (114 atoms): 1,116 s on 16 vCPUs (Intel Xeon).", "r²SCAN+rVV10 first steps from several poses in the DFT code, 4 runs (114 atoms): 122 to 323 s each on 8 vCPUs (AMD EPYC).", "r²SCAN+rVV10 relaxation, 8 runs (114 atoms): 97 to 362 s each on 8 vCPUs (AMD EPYC).", "r²SCAN+rVV10 single point, 4 runs (114 atoms): 85 to 161 s each on 8 vCPUs (AMD EPYC).", "rev-vdW-DF2 and RPBE single points, 2 runs (114 atoms): 41 to 46 s each on 8 vCPUs (AMD EPYC, Intel Xeon).", "HSE06 single point, 2 runs (114 atoms): 13 to 17 s each on one H200.", "ωB97M-V single point, 2 runs (114 atoms): 19 to 20 s each on one H200."]}